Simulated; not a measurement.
{"formula": "Ba4ScPu3O12", "space_group": "C2/m", "property": "orbital make-up of the electronic states", "method": {"name": "r²SCAN+U (U = 1 eV on Pu), with Löwdin's projections of the states", "program": "dft", "known_error": "We haven't tested it with a U on an f shell, and without a U another choice of orbitals often changes a share by 10 to 60% of itself, and typically moves a centre by 0.1 eV, or by 0.3 for an early metal's d and 0.7 for a metal's p."}, "notes": ["The DFT code projects the states on free atoms' orbitals, made orthogonal by Löwdin's method, and our own script averages over energy, so counts and shares are approximate.", "A shell's centre is the mean energy of the middle 80% of its filled states, over all its element's atoms, and its marks are the means around their 10% and 90% points. Its count includes its share of the bonds, so a formally empty shell has one too.", "What a shell has below the lowest energy that is counted, as in the 2s bands of N, O and F, is left out, so its count can be short.", "Energies are from the valence-band top, and states are counted down to −12 eV, or −17 for Ba 5p. A shell may have gaps between its marks, so its centre is a mean and needn't be a level. Weight in a distant band can pull a mark far out, and the centre too.", "The U lowers the filled states of the shell that it acts on and raises the empty ones, so these figures depend on its size.", "In reality the 5f states of Pu are much changed by spin–orbit coupling and by correlation, which are left out, so their figures are only a rough guide.", "The shares of the highest filled and the lowest empty state are means over any states that are degenerate with them. Those within 0.3 eV can differ, since a flatter band nearby can outweigh that state.", "The rest of the states lies in shells that aren't named, such as most elements' outer s, or in no orbital, as between the atoms. Most metals' empty p shells aren't projected on, so their neighbours' counts and shares take in part of that weight.", "The empty d shell of Ba is projected on for the shares, and not for the counts.", "The d shells of Ba, Sc and Pu are wide enough to take in part of the neighbours' states, so their weight in the filled states can be too high.", "These states are calculated without spin–orbit coupling, which would split Ba 5p.", "The remaining notes are on the crystal's structure and ground state.", "With spin–orbit coupling a gap in r²SCAN+U is usually too narrow, so it needn't be nearer the real one than the gap without.", "r²SCAN+U can choose the wrong magnetic order, or give one to a crystal that really has none.", "With a U, an order of the f orbitals can distort a crystal far more than it really does."], "caution": "The crystal's structure or ground state is in some doubt; see the notes after the results.", "values": {"filled_shells": {"Ba 5p": {"electrons_per_atom": 5.9, "centre_eV": -12.02, "lower_mark_eV": -12.3, "upper_mark_eV": -11.3}, "Sc 3d": {"electrons_per_atom": 1.2, "centre_eV": -2.9, "lower_mark_eV": -3.8, "upper_mark_eV": -1.7}, "Pu 6d": {"electrons_per_atom": 1.5, "centre_eV": -3.69, "lower_mark_eV": -4.6, "upper_mark_eV": -2.4}, "Pu 5f": {"electrons_per_atom": 4.8, "centre_eV": -1.56, "lower_mark_eV": -3.5, "upper_mark_eV": -0.2}, "O 2p": {"electrons_per_atom": 4.9, "centre_eV": -2.74, "lower_mark_eV": -4.1, "upper_mark_eV": -1.4}}, "shares_within_0.3_eV_of_the_valence_band_top_percent": {"Pu 5f": 73, "O 2p": 22, "Ba 5d": 1, "Sc 3d": 1, "the rest": 3}, "shares_within_0.3_eV_of_the_conduction_band_bottom_percent": {"Pu 5f": 96, "O 2p": 2, "Ba 5d": 1, "the rest": 1}, "shares_of_the_highest_filled_state_percent": {"Pu 5f": 69, "O 2p": 28, "Ba 5d": 1, "the rest": 2}, "shares_of_the_lowest_empty_state_percent": {"Pu 5f": 98, "Ba 5d": 1, "the rest": 1}}, "structure": {"cell": {"a": 8.607, "b": 12.281, "c": 7.475, "beta": 125.04}, "sites": [["Ba", "2a", 0, 0, 0], ["Ba", "2b", 0, 0.5, 0], ["Ba", "4f", 0.25, 0.25, 0.5], ["Sc", "2c", 0, 0, 0.5], ["Pu", "2d", 0, 0.5, 0.5], ["Pu", "4e", 0.25, 0.25, 0], ["O", "4g", 0, 0.2796, 0], ["O", "4i", 0.2772, 0, 0.5473], ["O", "8j", 0.0978, 0.1236, 0.7448], ["O", "8j", 0.1505, 0.3773, 0.7428]], "relaxed_in": "r²SCAN+U (U = 1 eV on Pu)", "starting_structure": "a calculated one from the Alexandria database"}, "ground_state": {"method": "r²SCAN+U", "program": "dft", "energy_above_hull_meV_per_atom": 31, "magnetic_order": "antiferromagnetic"}, "notes_on_the_results": {"notes": ["The highest energy at which Ba 5p holds most of the states is −11.70 eV, and the next band begins 6.60 eV above that.", "The remaining notes are on the crystal's structure and ground state.", "The crystal's relaxation began in space group Im-3m with 20 atoms in the primitive cell, and didn't keep that symmetry.", "The ground state's moments on plutonium are the spins alone, without the orbital moments that spin–orbit coupling brings. The real moments on plutonium, and their order, may be quite different, or they may vanish.", "The electrons with a U may settle in several states, and this is the lowest that a search found in this cell.", "The ground state's band edges weren't searched for again with spin–orbit coupling, so its gap with that may be too wide."]}, "run_times": {"this_property": ["r²SCAN+U single point with density of states, 2 runs (40 atoms, 3×3×3 k-mesh, 7×7×7 k-mesh for the density of states, spin-polarised): 9.9 to 17 min each on 16 vCPUs (Intel Xeon).", "Of these, the runs added for the analysis of the shells (methods run: r²SCAN+U) used 2.6 vCPU-hours.", "Of these, the runs added for the analysis of the band edges (methods run: r²SCAN+U) used 4.7 vCPU-hours.", "A calculation may also rest on runs that weren't added for it."]}}